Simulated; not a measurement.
{"formula": "ZrPd2Bi", "space_group": "P4/mmm", "property": "plasma frequency and Fermi velocity", "method": {"name": "r²SCAN", "program": "The DFT code and BoltzTraP2 26.3.1", "known_error": "In our tests on 28 metals, its plasma frequencies missed the measured ones by 13% in the median and were mostly too high, most of all in the magnets Fe and FeSn, at 1.7 and 2.6 times the measured."}, "notes": ["BoltzTraP2 interpolated the bands from 250 irreducible k-points. The sums over the Fermi surface are at 300 K, without spin–orbit coupling. The plasma frequency is Drude's, unscreened. All electrons are taken to have one mean free path λ, which isn't calculated. Correlations that make electrons heavier are left out."], "values": {"plasma_frequency_eV": 4.92, "rms_fermi_velocity_1e5_m_per_s": 7.34, "resistivity_times_mean_free_path_1e-16_ohm_m2": 16.5, "lowest_plasma_frequency_eV": 3.3, "highest_plasma_frequency_eV": 5.56, "resistivity_times_mean_free_path_along_best_axis_1e-16_ohm_m2": 13.7, "resistivity_times_mean_free_path_along_worst_axis_1e-16_ohm_m2": 28.3}, "structure": {"cell": {"a": 3.576, "c": 6.195}, "sites": [["Zr", "1a", 0, 0, 0], ["Pd", "2h", 0.5, 0.5, 0.2186], ["Bi", "1b", 0, 0, 0.5]], "relaxed_in": "r²SCAN", "starting_structure": "a calculated one from the Alexandria database"}, "ground_state": {"method": "r²SCAN", "program": "dft", "energy_above_hull_meV_per_atom": 104, "magnetic_order": "none"}, "notes_on_the_results": {"notes": ["The plasma frequency is 5.56 eV in the ab plane and 3.30 along c, with a root mean square of 4.92. On their own k-mesh, these sums have 0.34 states per eV and atom at the Fermi level.", "The resistivity times λ is 13.7 × 10⁻¹⁶ Ω m² in the ab plane and 28.3 along c, with a harmonic mean of 16.5."]}, "run_times": {"this_property": ["r²SCAN single point with band energies, 3 runs (4 atoms, 576 k-points): from 10 s (bands at 105 k-points) to 46 s (bands at 320 k-points) on 4 vCPUs, summing to 69 s.", "BoltzTraP2, band interpolation and Boltzmann transport, 2 runs (4 atoms, 4 bands): 9 s (105 irreducible k-points) and 11 s (250 irreducible k-points) on 4 vCPUs (AMD EPYC).", "Together these used 5.9 vCPU-minutes."]}}